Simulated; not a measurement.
{"formula": "Mg2NbPt9", "space_group": "P4/mmm", "property": "Bader charges", "method": {"name": "r²SCAN, with Bader's analysis of the density", "program": "our DFT code", "known_error": "In our tests on over 100 crystals, our DFT code's and VASP's mean charges of an element differed by 0.01 e in the median, and by about 0.3 e at most, in perchlorates, where our DFT code's match a calculation with all the electrons."}, "notes": ["A Bader charge is not an oxidation state: in a salt it's usually smaller, and in an alloy it also counts how the atoms share the space.", "Our own script averages the atoms' charges, and gives any maximum of the density on a bond between two like atoms of a non-metal or metalloid to those atoms.", "Electrons between the atoms, as in an electride, count as an atom's unless the density has a maximum there.", "The values leave out spin–orbit coupling."], "structure": {"cell": {"a": 3.944, "c": 11.803}, "sites": [["Mg", "2g", 0, 0, 0.3379], ["Nb", "1a", 0, 0, 0], ["Pt", "1c", 0.5, 0.5, 0], ["Pt", "2e", 0, 0.5, 0.5], ["Pt", "2h", 0.5, 0.5, 0.3334], ["Pt", "4i", 0, 0.5, 0.1648]], "relaxed_in": "r²SCAN", "starting_structure": "a calculated one from the Alexandria database"}, "values": {"mean_charges_e": {"Mg": 1.66, "Nb": 1.74, "Pt": -0.56}, "mean_basin_volumes_Å3": {"Mg": 5.0, "Nb": 11.3, "Pt": 18.0}}, "ground_state": {"method": "r²SCAN", "program": "our DFT code", "energy_above_hull_meV_per_atom": 3, "magnetic_order": "none"}, "run_times": {"this_property": ["Our DFT code, r²SCAN single point with Bader charges (12 atoms, 486 k-points): 33 s on 4 vCPUs (AMD EPYC)."]}}